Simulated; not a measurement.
{"formula": "CdSnSb2", "space_group": "I-42d", "property": "electronic permittivity and Born charges", "method": {"name": "HSE06 perturbation theory, with the ions held, on the structure from r²SCAN+rVV10", "program": "dft", "known_error": "In our tests of HSE06 on 19 crystals without moments, the electronic permittivity was typically 2% from the measured one, and at worst 35% too low."}, "notes": ["HSE06, or a U, can also open a gap in a crystal that is really a metal, and an insulator's response then doesn't apply to it.", "The structure's stability wasn't tested in HSE06."], "caution": "Some of these results are doubtful; see the notes after them.", "structure": {"cell": {"a": 6.533, "c": 12.901}, "sites": [["Cd", "4a", 0, 0, 0], ["Sn", "4b", 0, 0, 0.5], ["Sb", "8d", 0.2481, 0.25, 0.125]], "relaxed_in": "r²SCAN+rVV10", "starting_structure": "a calculated one from the Materials Project"}, "values": {"electronic_permittivity": null, "refractive_index": null, "principal_refractive_indices": null, "birefringence": null, "reflectance_below_the_gap": null, "electronic_polarisability_Å3_per_formula_unit": null, "electronic_permittivity_tensor": null, "born_charges_e": null}, "ground_state": {"method": "r²SCAN+rVV10", "program": "dft", "energy_above_hull_meV_per_atom": 0, "magnetic_order": "none"}, "notes_on_the_results": {"notes": ["The numbers that follow are only as calculated, and are too unsure to count as results. The response to a field didn't converge with the k-points of our usual mesh, and no finer one was run. In HSE06 the least direct gap is under 0.3 eV, which is too small for us to rely on the response to a field.", "Electronic permittivity ε∞, with the ions held: 13.75 in the plane of a and b and 15.54 along c, with a mean of 14.35. Well below the gap and above the vibrations, the mean gives a refractive index of 3.788, and the birefringence is 0.234, with the higher index for a field along c.", "Born charges in e, as means over directions: Cd +2.30, Sn +1.66, Sb −1.98 (principal values −2.54, −1.92 and −1.49).", "The crystal has no gap in r²SCAN+rVV10, and a separate run found one of 0.19 eV in HSE06. Band gap in HSE06, with spin–orbit coupling: none, or under 0.05 eV, against 0.19 eV without it.", "Where the gap without exact exchange is narrow or closed, as it is here, HSE06's electronic permittivity can be far off.", "The remaining notes are on the crystal's structure and ground state.", "The ground state's bands, in r²SCAN+rVV10, touch or overlap only slightly, and that functional can close a real gap."]}, "run_times": {"this_property": ["HSE06 single point (8 atoms, 32 k-points): 42 s on 16 vCPUs (AMD EPYC).", "HSE06 DFPT permittivity and Born charges with their ground state (8 atoms, 32 k-points): 18 min on 16 vCPUs (Intel Xeon).", "Together these used 4.9 vCPU-hours."]}}